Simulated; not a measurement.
{"material": "amorphous Ga₂₆Sb₂₀Te₅₄", "family": "selector and phase-change alloys", "design": {"base": "Te", "second": "Sb", "second_percent": 20, "third": "Ga", "third_percent": 26, "fourth": null, "fourth_percent": 0}, "nominal_atomic_percent": {"Ga": 26.0, "Sb": 20.0, "Te": 54.0}, "method": "One cell of this glass, which learned potentials quenched from the melt and DFT then relaxed. One cell's values scatter about the glass's. The melts were cooled under a load, which was chosen to bring six trial glasses near their measured densities. So fast a quench leaves more disorder than a real glass has, and the composition may really crystallise or unmix. VASP then calculated the cells in r²SCAN+rVV10 at one k-point, without spin. A cell counts as relaxed if no force is over 0.15 eV/Å. A learned potential proposes how the ions follow a strain or a field, and directions in which it slides are pinned. That can leave one cell's modulus a fifth too high. The moduli are Voigt's averages, an upper bound. Neighbours are counted within 0.4 Å of the sum of their covalent radii but not across four-membered rings, and their means are over the atoms. The mean bond length averages each kind of bond's median. The formation energy is from the elements' crystals and molecules, whose runs had their own cutoff and k-meshes, with no correction. The electrons' responses are plain r²SCAN's. The spectrum is of independent electrons on a finer mesh, with the empty bands raised by HSE06's shift. Tauc's line is fitted where α is 100,000 to 400,000 per cm. The index is at 1550 nm, from that spectrum alone. The index leaves out the defects' absorption, below the Tauc gap or under 0.25 eV in r²SCAN. A nearly gapless cell's index can be a fifth from the others'.", "check_against_measurements": {"summary": "Against measurements on chalcogenide films and glasses, this method's mean error, and its root-mean-square error in a change, were: density 3% low and 4% (32 cases, and 1 with no value); Young's modulus 14% low and 20% (32 cases); index 7% high and 11% (18 cases); dielectric constant κ 4% high and 24% (8 cases, and 2 with no value); Tauc gap 22% low and 29% (27 cases). Over amorphous materials of all sorts, they were 1% high and 2% for 50 bond lengths, and 1% high and 13% for 53 coordination numbers. Between like materials the Tauc gap did no better than predicting no change. There were too few cases to judge dielectric constant κ. No formation energy or thermal conductivity was compared.", "properties": {"density": {"bar": "met", "least_change_taken_as_resolved": "10%"}, "Young's modulus": {"bar": "missed, with an error in a change of 20%, against a bar of 13% and 44% for predicting no change", "least_change_taken_as_resolved": "22%"}, "refractive index": {"bar": "missed, with an error in a change of 11%, against a bar of 3.5% and 22% for predicting no change", "least_change_taken_as_resolved": "13%"}, "mean bond length": {"bar": "missed, with an error in a change of 2.7% among films, against a bar of 2% and 22% for predicting no change", "least_change_taken_as_resolved": "4%"}, "mean coordination number": {"bar": "missed, with an error in a change of 13% (15% among films), against a bar of 10% and 69% for predicting no change", "least_change_taken_as_resolved": "17%"}}, "failed": {"Tauc gap, between like materials": "an error in a change of 29%, against a bar of 9% and 24% for predicting no change"}}, "atoms_in_the_cell": {"Ga": 26, "Sb": 20, "Te": 54}, "density_g_per_cm3": 5.516, "youngs_modulus_gpa": 27.553, "mean_coordination": 3.08, "mean_bond_length_angstrom": 2.746, "formation_energy_ev_per_atom": -0.18, "refractive_index": 3.9, "tauc_gap_ev": 0.799, "bulk_modulus_gpa": 19.452, "shear_modulus_gpa": 10.9, "hse06_gap_between_levels_at_gamma_ev": 1.029, "failures": ["It gave no response to a field. Its Born charges missed their sum rule by over 0.1 e an atom, as a stalled run's can, and it is left out."], "structure_from_the_learned_potential": {"cubic_cell_side_angstrom": 14.84, "positions_angstrom": {"Ga": [[13.155, 11.716, 2.546], [1.826, 2.962, 9.899], [14.561, 9.516, 11.041], [3.784, 4.191, 2.709], [6.771, 7.289, 14.616], [9.044, 0.472, 8.552], [13.173, 2.196, 14.663], [1.296, 11.836, 14.788], [8.625, 4.399, 7.731], [12.929, 2.063, 3.931], [12.796, 8.149, 4.164], [1.505, 2.457, 5.897], [2.318, 6.132, 9.33], [11.945, 10.144, 14.006], [6.658, 13.385, 12.378], [10.269, 11.085, 5.302], [3.005, 0.116, 12.589], [10.551, 13.186, 13.929], [12.909, 10.306, 7.253], [4.599, 10.056, 5.538], [1.919, 10.549, 8.425], [12.527, 6.682, 12.982], [14.718, 5.189, 1.795], [6.8, 12.684, 6.327], [4.713, 3.65, 7.383], [5.565, 11.331, 9.567]], "Sb": [[5.146, 12.461, 2.135], [11.323, 4.025, 0.251], [11.964, 0.512, 11.145], [1.401, 11.261, 3.916], [8.725, 2.488, 3.046], [5.804, 1.572, 14.699], [9.014, 7.453, 10.727], [5.079, 11.474, 13.588], [8.503, 3.582, 0.404], [7.115, 10.417, 2.801], [5.677, 2.288, 5.359], [10.457, 7.367, 6.623], [12.045, 2.796, 7.963], [13.071, 3.169, 11.112], [0.826, 5.029, 5.96], [7.839, 12.482, 10.195], [6.561, 6.851, 9.282], [13.273, 0.176, 8.052], [0.307, 3.145, 13.098], [8.212, 10.1, 11.79]], "Te": [[9.302, 1.444, 10.966], [8.19, 14.113, 14.424], [2.451, 12.374, 12.476], [3.921, 4.131, 0.058], [3.048, 10.516, 1.61], [3.0, 1.665, 7.956], [7.623, 6.564, 6.524], [3.589, 5.996, 6.982], [3.44, 12.6, 8.776], [3.321, 4.638, 11.205], [5.321, 0.749, 11.607], [14.565, 0.504, 5.412], [12.739, 12.13, 5.19], [12.715, 7.814, 10.629], [12.836, 14.558, 13.797], [0.893, 0.791, 11.126], [0.088, 4.752, 8.859], [4.188, 6.965, 0.044], [2.138, 8.63, 10.273], [3.222, 1.837, 3.942], [1.944, 6.043, 3.186], [7.55, 9.858, 14.8], [5.323, 8.442, 3.665], [5.317, 9.515, 11.521], [10.274, 8.916, 3.844], [12.63, 4.203, 5.473], [10.977, 4.572, 12.365], [9.561, 2.191, 6.582], [10.913, 7.881, 14.563], [0.098, 13.442, 1.684], [10.889, 13.516, 8.071], [2.131, 9.295, 6.062], [6.116, 4.616, 3.828], [6.57, 3.911, 9.329], [14.339, 11.486, 9.161], [4.386, 12.709, 4.945], [7.229, 6.001, 12.364], [14.506, 9.401, 2.566], [6.564, 0.713, 2.568], [11.064, 11.503, 11.941], [8.682, 12.998, 4.601], [13.648, 7.902, 6.635], [14.752, 2.521, 2.017], [12.445, 5.964, 2.81], [3.115, 0.748, 0.295], [6.547, 14.618, 8.082], [8.264, 6.129, 1.581], [14.608, 9.874, 13.718], [0.024, 5.913, 14.06], [11.016, 0.733, 2.797], [10.678, 5.5, 8.927], [10.916, 11.571, 1.229], [10.291, 10.025, 7.828], [6.536, 10.172, 7.329]]}}, "structure_relaxed_by_dft": {"cubic_cell_side_angstrom": 14.967, "positions_angstrom": {"Ga": [[13.267, 11.859, 2.623], [1.864, 2.897, 9.834], [14.72, 9.559, 11.095], [3.672, 4.255, 2.613], [6.91, 7.145, 14.546], [9.147, 0.487, 8.694], [13.517, 2.096, 14.681], [1.335, 11.978, 0.099], [8.48, 4.406, 7.726], [13.018, 2.026, 3.983], [12.888, 8.209, 4.151], [1.461, 2.408, 5.833], [2.198, 6.096, 9.289], [12.193, 10.383, 14.183], [6.736, 13.564, 12.827], [10.245, 11.03, 5.392], [2.999, 0.219, 12.726], [10.833, 13.424, 13.922], [12.978, 10.31, 7.241], [4.746, 10.453, 5.507], [1.958, 10.583, 8.396], [12.827, 6.833, 13.525], [14.851, 5.215, 1.902], [6.605, 12.846, 6.604], [4.684, 3.66, 7.334], [5.537, 11.354, 9.768]], "Sb": [[4.909, 12.819, 1.759], [11.387, 3.291, 0.665], [12.227, 1.026, 11.124], [1.365, 11.393, 4.027], [8.547, 2.46, 2.842], [5.562, 1.751, 0.046], [9.066, 7.403, 10.739], [5.223, 11.632, 14.015], [8.611, 2.978, 14.966], [7.333, 11.33, 2.477], [5.679, 2.475, 5.207], [10.439, 7.276, 6.575], [12.025, 2.725, 7.96], [13.052, 3.775, 11.388], [0.76, 5.004, 5.931], [7.734, 12.643, 10.552], [6.293, 7.021, 9.789], [13.363, 0.19, 8.101], [0.351, 3.283, 13.116], [8.226, 10.114, 11.964]], "Te": [[9.467, 1.561, 11.087], [8.543, 14.343, 14.639], [2.7, 12.554, 12.884], [3.731, 4.337, 14.925], [3.036, 10.611, 1.791], [3.02, 1.621, 7.846], [7.798, 6.419, 6.174], [3.471, 5.971, 6.944], [3.357, 12.619, 9.155], [3.257, 4.653, 11.162], [5.473, 0.892, 12.077], [14.646, 0.423, 5.402], [12.64, 12.243, 5.243], [12.898, 7.752, 11.058], [13.164, 14.637, 13.593], [0.952, 0.811, 11.161], [0.033, 4.594, 8.774], [4.376, 7.061, 0.151], [2.137, 8.611, 10.212], [3.192, 1.897, 3.862], [1.945, 6.137, 3.256], [7.933, 9.631, 14.753], [6.084, 9.142, 3.675], [5.445, 9.323, 11.499], [10.319, 8.905, 3.889], [12.665, 4.159, 5.511], [11.119, 4.853, 13.13], [9.55, 2.143, 6.639], [11.656, 8.195, 0.378], [0.131, 13.565, 1.826], [10.992, 13.619, 8.296], [2.36, 9.396, 5.993], [6.122, 4.652, 3.463], [6.485, 3.709, 9.236], [14.453, 11.457, 9.136], [4.367, 13.02, 5.151], [7.213, 5.815, 12.208], [14.564, 9.528, 2.562], [6.519, 0.483, 2.574], [11.136, 11.526, 12.1], [8.529, 12.936, 4.775], [13.862, 7.995, 6.571], [14.871, 2.562, 2.124], [12.546, 5.924, 2.92], [2.846, 0.957, 0.26], [6.626, 14.759, 8.407], [8.701, 5.746, 0.854], [14.854, 10.105, 13.751], [0.224, 5.961, 14.349], [11.066, 0.845, 2.679], [10.52, 5.457, 9.046], [11.109, 11.884, 1.201], [10.372, 9.947, 7.881], [6.516, 10.305, 7.503]]}}, "run_times": ["melt and quench on a learned NEP in LAMMPS, and an anneal on PET-MAD-S 1.6, 6 runs (100 atoms): 860 to 1,133 s each on 4 vCPUs (AMD EPYC).", "r²SCAN+rVV10 relaxation in VASP, 6 runs (100 atoms): 649 to 1,509 s each on 16 vCPUs (AMD EPYC).", "r²SCAN response to a field in VASP, 4 runs (100 atoms): 1,220 to 4,271 s each on 16 vCPUs (Intel Xeon).", "r²SCAN+rVV10 elastic constants in VASP, 6 runs (100 atoms): 759 to 1,024 s each on 16 vCPUs (AMD EPYC, Intel Xeon).", "HSE06 levels in VASP, 4 runs (100 atoms): 206 to 268 s each on 16 vCPUs (AMD EPYC, Intel Xeon).", "r²SCAN optical spectrum in VASP, 4 runs (100 atoms): 413 to 1,109 s each on 16 vCPUs (AMD EPYC, Intel Xeon).", "r²SCAN+rVV10 force constants in VASP, 3 runs (100 atoms): 617 to 746 s each on 16 vCPUs (AMD EPYC, Intel Xeon)."]}